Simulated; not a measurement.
{"formula": "LaMnCuC", "space_group": "P4/nmm", "property": "magnetic ordering temperature, exchange couplings and magnons", "method": {"name": "r²SCAN linear response, with a classical Monte Carlo", "program": "The DFT code and UppASD 6.0.2"}, "notes": ["The spins are turned slightly, with all the electrons free to relax, and the energy is mapped on E = −Σ J e·e over pairs of unit vectors, so a positive J favours parallel spins.", "The Curie–Weiss temperature is much rougher than an ordering temperature, and can have the wrong sign where couplings compete.", "A coupling's neighbours are the number of such pairs that an atom of its first site has, on average.", "The remaining notes are on the crystal's structure and ground state.", "r²SCAN can give a metal moments that are too large, or that the real one lacks, and can choose the wrong order."], "caution": "Some of these results are doubtful; see the notes after them.", "structure": {"origin_choice": 2, "cell": {"a": 3.45, "c": 10.577}, "sites": [["La", "2c", 0.25, 0.25, 0.2491], ["Mn", "2a", 0.75, 0.25, 0], ["Cu", "2b", 0.75, 0.25, 0.5], ["C", "2c", 0.25, 0.25, 0.8864]], "relaxed_in": "r²SCAN", "starting_structure": "a calculated one from the Alexandria database"}, "values": {"neel_temperature_K": 248, "mean_field_temperature_K": 664, "curie_weiss_temperature_K": -236, "model_keeps_the_order": true, "magnon_bandwidth_meV": 275, "fastest_magnon_speed_km_per_s": 26, "slowest_magnon_speed_km_per_s": 21, "mean_spins_with_what_they_induce_μB": {"Mn": 2.56}, "chief_couplings": [{"pair": "Mn–Mn", "distance_Å": 2.44, "neighbours": 4, "spins": "opposed", "J_meV": -33.5}, {"pair": "Mn–Mn", "distance_Å": 3.45, "neighbours": 4, "spins": "parallel", "J_meV": 33.1}, {"pair": "Mn–Mn", "distance_Å": 4.88, "neighbours": 4, "spins": "parallel", "J_meV": -15.5}, {"pair": "Mn–Mn", "distance_Å": 5.45, "neighbours": 8, "spins": "opposed", "J_meV": 3.3}, {"pair": "Mn–Mn", "distance_Å": 6.9, "neighbours": 4, "spins": "parallel", "J_meV": -6.0}, {"pair": "Mn–Mn", "distance_Å": 7.71, "neighbours": 8, "spins": "parallel", "J_meV": -3.8}, {"pair": "Mn–Mn", "distance_Å": 8.79, "neighbours": 8, "spins": "opposed", "J_meV": -3.3}, {"pair": "Mn–Mn", "distance_Å": 11.13, "neighbours": 8, "spins": "parallel", "J_meV": 0.7}]}, "ground_state": {"method": "r²SCAN", "program": "dft", "energy_above_hull_meV_per_atom": 148, "magnetic_order": "antiferromagnetic"}, "notes_on_the_results": {"notes": ["The state that began with all its spins parallel has moments of quite other sizes, and lies 27 meV per spin above this order in r²SCAN, which is far less than in the model. So its spins don't follow the model, and none of these values can be relied on.", "In this calculation it is a metal.", "All of one atom's couplings add up to: Mn +172 meV. In such a sum each counts as positive where it favours this order. The model fades them out between 12 and 24 Å, and each sum is of the faded ones, though the chief couplings are given whole. In the model, parallel spins lie 116 meV per spin above this order, with the structure held.", "In the model this order is stable against every small turn, so no spiral, canting or other order lies lower.", "Couplings that oppose this order cancel 52% of those that favour it. The Monte Carlo's figure is sensitive to errors in that share.", "The magnons are from linear spin-wave theory without anisotropy. The higher magnons would be broadened by the electrons' spin flips.", "The response is on a k-mesh of 980 points, with a smearing of 0.1 eV.", "A metal's distant couplings converge slowly. In our test on 142 metals of up to 16 atoms, by the force theorem, a k-mesh 1.5 times as fine, with the couplings faded out by 36 Å, changed the mean-field temperature by a median 1%. It changed those stiffnesses and magnon speeds that we would give as values by a median 3%, and one in ten by over 14%, and it reversed the order's stability against small turns in 9 of the metals."]}, "run_times": {"this_property": ["r²SCAN single point (8 atoms, 128 k-points, spin-polarised, light settings): 18 s on 4 vCPUs (Intel Xeon).", "r²SCAN single point with exchange couplings (8 atoms, 980 k-points, spin-polarised): 6.4 min on 16 vCPUs (Intel Xeon).", "UppASD, classical Heisenberg Monte Carlo temperature scan with the model's ground state and spin waves (2 spins and 912 couplings per cell, supercells of some thousands of spins): 6.6 min on 2 vCPUs (AMD EPYC).", "Together these used 1.9 vCPU-hours."]}}